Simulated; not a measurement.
{"formula": "Cu2ZnGeSe4", "space_group": "I-42m", "property": "point defect", "of": {"defect": "Zn on Cu's site"}, "method": {"name": "r²SCAN supercell at one k-point, searched from several starting structures in PBEsol, corrected for its size, and set against HSE06's band edges, with the energies of the states that are stable or nearly so from a larger supercell of 128 atoms", "program": "VASP 6.6.1, with our DFT code for the band edges and the permittivity, and pydefect 0.10.1 for the correction", "known_error": "This sort of defect wasn't checked systematically, but donors' levels deeper than 0.1 eV were 0.4 eV from measured ones on average, and anion vacancies' 0.6 eV; formation energies were 0.5 eV off for Schottky and Frenkel pairs, nearly all in halides, and a like calculation of neutral oxygen vacancies was 0.8 eV off; those tests had no larger supercell and no host whose gap r²SCAN closes."}, "notes": ["Charges from +1 to −1 were calculated, in a supercell of 48 atoms whose images lie 10.4 Å apart. There, at one mean-value k-point, away from Γ, VASP relaxed eight defect structures with PBEsol, and then, with r²SCAN, the best at each charge that the defect held. A relaxation stops, often at its first step in the second functional, once it is predicted to gain under 4 meV more in the first or 8 meV in the second, and that gain is counted. One that runs out of steps may have up to 50 meV left. The size correction (after Kumagai and Oba) uses a static permittivity of 12.8 to 13.3 by axis, from our DFT code's perturbation theory with r²SCAN. That functional gives this crystal a direct gap of only 0.09 eV, so the permittivity is a rough one, from a coarse k-mesh that avoids the points of high symmetry.", "The remaining notes are on the crystal's structure and ground state.", "Another structure of this formula, one from our own calculations in space group I-4, lies 5 meV per atom below the crystal.", "r²SCAN puts Cu's and Ag's filled d levels too high, so such a compound's gap is typically 0.6 to 1.1 eV too narrow, and can close."], "caution": "Some of these results are doubtful; see the notes after them.", "structure": {"cell": {"a": 5.58, "c": 11.187}, "sites": [["Cu", "4d", 0, 0.5, 0.25], ["Zn", "2a", 0, 0, 0], ["Ge", "2b", 0, 0, 0.5], ["Se", "8i", 0.2451, 0.2451, 0.3709]], "relaxed_in": "r²SCAN", "starting_structure": "a calculated one from the Materials Project"}, "values": {"host_band_gap_eV": 0.8, "stable_charges": [1, 0], "transition_levels": [{"charges": "+1/0", "above_valence_band_eV": 0.8, "below_conduction_band_eV": 0.01, "kind": "shallow donor"}], "formation_energy_with_fermi_level_at_valence_band_top_eV": {"+1": -0.07, "0": 0.73}, "formation_energy_with_fermi_level_in_mid_gap_eV": 0.33, "growth_for_these_energies": {"favours_the_defect": "most", "chemical_potentials_from_elements_at_0_K_eV": {"Zn": -1.23, "Cu": -0.2}, "in_equilibrium_with": ["the phases into which the crystal would decompose, in its place", "elemental Ge", "solid GeSe₂ from the Materials Project", "solid ZnSe from the Materials Project"]}}, "ground_state": {"method": "r²SCAN", "program": "our DFT code", "energy_above_hull_meV_per_atom": 8, "magnetic_order": "none"}, "notes_on_the_results": {"notes": ["Aligned by the mean electrostatic potential, HSE06's valence-band top lies 0.54 eV below r²SCAN's, and its conduction-band bottom 0.16 eV above r²SCAN's, whose gap is 0.10 eV with the supercell's settings. Unless it is said below, a deep level stays put while those edges move, so its depth changes by that edge's shift.", "With r²SCAN, VASP also relaxed the states that are stable or nearly so in a larger supercell, of 128 atoms whose images lie 15.8 Å apart, and corrected them likewise. That changed their energies by 0.00 eV at +1. The results include those changes, while the structures and any other state's energy are the first cell's. Counting from the valence-band top, the first cell alone gave (+1/0) shallow, under 0.01 eV from the conduction-band bottom by a hydrogen-like model.", "The level (+1/0) is shallow: no deeper state of its electron was found by a search that began in PBEsol, and a hydrogen-like model with a calculated band mass of 0.088 free-electron masses binds it by under 0.01 eV.", "At a charge of +1, it has 4 Se at 2.46 Å, where Cu had 4 Se at 2.39 Å.", "These energies put the crystal 8 meV per atom above its competing phases of other formulas, which is within the functional's error, so it is taken as level with them, which narrows the chemical potentials' range or fixes them.", "At a charge of −1 the extra electrons spread widely from each of the search's usual starting structures that settled in PBEsol, whose conduction band lies too low. So four distorted starting structures were relaxed again at a k-point where that band lies 0.24 eV higher. None gave a settled structure with those electrons localised in the gap. A DX centre isn't ruled out.", "With the Fermi level less than 0.07 eV above the valence-band top its energy is below zero, so it would form until it had pushed the Fermi level back.", "With so narrow a gap in r²SCAN the bands are far from parabolic, so the band mass is rough, and so is a shallow level's depth. Only the nearest neighbours are listed, so longer bonds may be left out."]}, "run_times": {"this_property": ["Our DFT code, r²SCAN single point (8 atoms, 75 k-points): 7 s on 4 vCPUs (AMD EPYC).", "Our DFT code, HSE06 single point with band energies, 2 runs (8 atoms, 5×5×5 k-mesh): 74 s (bands at 2 k-points) and 80 s (bands at 3 k-points) on 16 vCPUs (AMD EPYC).", "Our DFT code, HSE06 single point (8 atoms, 5×5×5 k-mesh): 39 s on 16 vCPUs (AMD EPYC).", "Our DFT code, r²SCAN single point with band energies (8 atoms, 147 k-points, bands at 4 k-points): 9 s on 4 vCPUs (AMD EPYC).", "Our DFT code, r²SCAN DFPT permittivity and Born charges with their ground state (8 atoms, 75 k-points): 11 min on 4 vCPUs (AMD EPYC).", "Our DFT code, r²SCAN DFPT Γ-point phonons with their ground state (8 atoms, 75 k-points): 12 min on 16 vCPUs (AMD EPYC).", "pydefect, finite-size charge corrections, 10 runs: 2 to 4 s each on 4 vCPUs (AMD EPYC), summing to 27 s.", "Its runs, timed or not, include those on the perfect crystal, and any on an element, but not those behind its hull of competing phases."]}}